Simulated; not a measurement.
{"formula": "K2PbO2", "space_group": "P-1", "property": "surface energy and band edges", "of": {"face": "(0 0 1)", "termination": "K, with Pb at 0.28 Å beneath it as cut"}, "method": {"name": "r²SCAN on a slab, with HSE06 for the band edges that are marked so", "program": "dft", "known_error": "In our tests on ten faces, ionisation energies were on average 0.4 eV off in HSE06 and 0.8 in r²SCAN, and up to 1.1 and 1.7 too low (MgO), and seven faces' affinities 0.3 and 0.4 eV off on average, and up to 0.9 and 1.2; the surface energy is untested."}, "notes": ["The band edges are the crystal's own, and leave out the face's states in the gap.", "The cut isn't flat, but goes round some atoms.", "The cut breaks 4.1 K–O (2.67 Å) and 4.1 Pb–O (2.23 Å) bonds per nm², for the two new faces together.", "The slab is bare and stoichiometric. A learned potential (PET-OMat) chose its cut and starting positions, from which r²SCAN relaxed it, with its middle held. A reconstruction may have been missed.", "The remaining notes are on the crystal's structure and ground state.", "The gap in r²SCAN is typically 20 to 30% too narrow, by our tests."], "caution": "Some of these results are doubtful; see the notes after them.", "structure": {"cell": {"a": 7.316, "b": 7.525, "c": 9.96, "alpha": 84.86, "beta": 70.05, "gamma": 61.23}, "sites": [["K", "2i", 0.0669, 0.452, 0.1681], ["K", "2i", 0.0793, 0.9269, 0.1736], ["K", "2i", 0.2342, 0.2736, 0.4949], ["K", "2i", 0.3956, 0.568, 0.8617], ["Pb", "2i", 0.2975, 0.7163, 0.475], ["Pb", "2i", 0.3992, 0.0598, 0.8668], ["O", "2i", 0.0568, 0.2176, 0.9857], ["O", "2i", 0.191, 0.5984, 0.3489], ["O", "2i", 0.3369, 0.4801, 0.6306], ["O", "2i", 0.4983, 0.7992, 0.0072]], "relaxed_in": "r²SCAN", "starting_structure": "a calculated one from the Materials Project", "slab": {"atoms": 60, "thickness_A": 28.0, "surface_cell": {"a": 7.32, "b": 7.52, "gamma": 61.2}}}, "values": {"surface_energy_J_per_m2": 0.44, "ionisation_energy_eV": 3.05, "electron_affinity_eV": 0.83, "ionisation_energy_hse06_eV": 3.31, "electron_affinity_hse06_eV": 0.58, "gap_at_face_eV": 1.7, "empty_surface_states_below_conduction_bottom_eV": 0.51, "tensile_surface_stress_averaged_over_directions_N_per_m": 0.3, "outer_atoms_move_out_from_slab_middle_A": {"K": -0.27}}, "ground_state": {"method": "r²SCAN", "program": "dft", "energy_above_hull_meV_per_atom": 0, "magnetic_order": "none"}, "notes_on_the_results": {"notes": ["The lowest of the face's empty states lies only 1.35 eV under the vacuum level, and so may reach well outside the face.", "The values leave out spin–orbit coupling, which takes the crystal's gap from 2.22 to 2.19 eV, and can move both band edges."]}, "run_times": {"this_property": ["The learned potential PET-OMat, first guess at the structure, which DFT may not use (20 atoms): 11 s on 4 vCPUs (AMD EPYC).", "The learned potential PET-OMat, screening and relaxations of candidate slabs, 3 runs (at most 128 atoms): from 87 s (1 face) to 8.7 min (17 faces) on 16 vCPUs (AMD EPYC), summing to 12 min.", "r²SCAN relaxation in a fixed cell, 6 runs (cell with vacuum): from 34 s (40 atoms, 6 k-points, 7 steps) to 45 s (60 atoms, 6 k-points, 6 steps) on 16 vCPUs (AMD EPYC), summing to 4.1 min.", "r²SCAN single point, 10 runs: from 9 s (20 atoms, 36 k-points) to 28 s (60 atoms, 6 k-points, cell with vacuum) on 16 vCPUs (AMD EPYC), summing to 3.0 min.", "r²SCAN single point, 2 runs (20 atoms): 18 s (3×3×3 k-mesh) and 19 s (30 k-points) on 4 vCPUs (AMD EPYC).", "r²SCAN single point with band energies, 3 runs (60 atoms, cell with vacuum): from 50 s (9 k-points, bands at 20 k-points) to 51 s (9 k-points, bands at 17 k-points) on 16 vCPUs (AMD EPYC), summing to 2.5 min.", "r²SCAN single point with band energies, 2 runs (20 atoms, bands at 1 k-point): 14 s (18 k-points) and 19 s (24 k-points) on 4 vCPUs (AMD EPYC).", "HSE06 single point with band energies (20 atoms, 24 k-points, bands at 1 k-point): 18 s on 32 vCPUs (AMD EPYC).", "HSE06 single point, 3 runs (40 atoms, 4 k-points, cell with vacuum): 48 to 57 s each on 16 vCPUs (AMD EPYC), summing to 2.6 min.", "Together these used 6.9 vCPU-hours.", "These runs were for 3 cuts of its faces together."]}}